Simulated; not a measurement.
{"formula": "Cu3Al2(SeO3)6", "space_group": "P2_1/c", "property": "band gap", "method": {"name": "HSE06, without phonons or spin–orbit coupling", "program": "dft", "known_error": "In our tests on nine magnetic oxides of copper, HSE06's gap was always wider than the measured one, by 1.4 eV on average."}, "notes": ["Excitations within a partly filled d shell can absorb light far below this gap.", "Coordinates of k are in the reciprocal axes of the conventional cell.", "The remaining notes are on the crystal's structure and ground state.", "r²SCAN can choose the wrong magnetic order, or give one to a crystal that really has none."], "values": {"band_gap_eV": 3.16, "gap_type": "indirect, but nearly direct", "valence_top_at": "Γ", "conduction_bottom_at": "zone-boundary point k = (0, 0.5, 0.5)", "least_direct_gap_eV": 3.18, "least_direct_gap_at": "Γ", "sizes_of_the_largest_moments_within_atomic_spheres_μB": {"Cu": 0.77, "O": 0.11}}, "structure": {"cell": {"a": 12.123, "b": 8.118, "c": 7.57, "beta": 95.97}, "sites": [["Cu", "2a", 0, 0, 0], ["Cu", "4e", 0.1225, 0.1218, 0.3695], ["Al", "4e", 0.3256, 0.5054, 0.1357], ["Se", "4e", 0.1081, 0.6883, 0.1893], ["Se", "4e", 0.2901, 0.0985, 0.0512], ["Se", "4e", 0.4567, 0.7015, 0.8703], ["O", "4e", 0.0003, 0.2353, 0.9593], ["O", "4e", 0.0172, 0.5334, 0.2443], ["O", "4e", 0.1797, 0.0318, 0.1514], ["O", "4e", 0.1817, 0.594, 0.0409], ["O", "4e", 0.2502, 0.0242, 0.8455], ["O", "4e", 0.2533, 0.1943, 0.5181], ["O", "4e", 0.3689, 0.7226, 0.1999], ["O", "4e", 0.3835, 0.5317, 0.9192], ["O", "4e", 0.4454, 0.1103, 0.7464]], "relaxed_in": "r²SCAN", "starting_structure": "a guess, made by putting other elements into another crystal's structure, and relaxing or resizing it with learned potentials"}, "ground_state": {"method": "r²SCAN", "program": "dft", "energy_above_hull_meV_per_atom": 0, "band_gap_eV": 1.14, "magnetic_order": "antiferromagnetic"}, "run_times": {"this_property": ["HSE06 single point with band energies (58 atoms, 8 k-points, bands at 4 k-points, spin-polarised): 1.8 min on 32 vCPUs (AMD EPYC)."]}}